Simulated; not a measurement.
{"formula": "Ca3AlP3", "space_group": "Cmce", "property": "spin–orbit splittings at the band edges", "method": {"name": "r²SCAN with spin–orbit coupling", "program": "dft", "known_error": "In our tests on 11 semiconductors with no atom heavier than tellurium, r²SCAN's split-off energies were typically 5% under the measured ones (in Carrier and Wei, arXiv:cond-mat/0403409), while its gaps are usually too narrow, and its spin splittings have had only one test against measurement (Sakano et al., arXiv:1205.3005)."}, "notes": ["The bands, and so the gap, were made self-consistent with spin–orbit coupling, with no atom moved.", "The crystal has an inversion, which with time reversal keeps every level twofold, so no band's spins are split.", "The remaining notes are on the crystal's structure and ground state.", "The gap in r²SCAN is typically 20 to 30% too narrow, by our tests."], "caution": "The crystal's structure or ground state is in some doubt; see the notes after the results.", "structure": {"cell": {"a": 17.89, "b": 6.213, "c": 11.785}, "sites": [["Ca", "8f", 0, 0.1696, 0.1515], ["Ca", "16g", 0.1785, 0.1831, 0.8678], ["Al", "8d", 0.4142, 0, 0], ["P", "8f", 0, 0.2159, 0.3953], ["P", "16g", 0.1596, 0.2135, 0.6213]], "relaxed_in": "r²SCAN", "starting_structure": "a guess, made by putting other elements into another crystal's structure, and relaxing or resizing it with learned potentials"}, "values": {"r²SCAN_gap_without_the_coupling_eV": 1.48, "r²SCAN_gap_with_the_coupling_eV": 1.48, "valence_top_at": "Γ", "conduction_bottom_at": "Γ", "valence_spin_splitting_meV": 0, "valence_spin_splitting_coefficient_α_eV_Å": 0, "conduction_spin_splitting_meV": 0, "conduction_spin_splitting_coefficient_α_eV_Å": 0}, "ground_state": {"method": "r²SCAN", "program": "dft", "energy_above_hull_meV_per_atom": 23, "magnetic_order": "none"}, "notes_on_the_results": {"notes": ["Without the coupling, neither edge is a threefold level that lies clear of the other bands, so no split-off energy is given.", "The remaining notes are on the crystal's structure and ground state.", "The crystal lies 23 meV per atom above another structure of this formula, one built by analogy with a form of Ca₃InP₃, in space group Pnma."]}, "run_times": {"this_property": ["r²SCAN+SOC single point with band energies (28 atoms, 16 k-points, with a search for the band edges over many further k-points): 25 s on 16 vCPUs (AMD EPYC)."]}}